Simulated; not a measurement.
{"formula": "La3Si2", "space_group": "P4/mbm", "property": "relaxed structure and ground state", "method": {"name": "PBEsol", "program": "VASP 6.6.1", "in_general": "The crystal is relaxed with density functional theory in VASP, a plane-wave PAW code, using PBEsol, a GGA functional, with spin. DFT starts from a learned potential's guess (PET-MAD or PET-OMat) where that lies near the starting structure, and from the starting structure too where the guess goes far. A few collinear magnetic orders are tried wherever a moment survives, and the relaxation keeps the starting symmetry unless such an order lowers it. All this is at 0 K, for perfectly ordered crystals, without zero-point energy, spin–orbit coupling, a Hubbard U or long-range dispersion forces. VASP gives the energies, forces and stresses, and our own optimiser moves the atoms and the cell, with the stress corrected for the finite cutoff."}, "structure": {"cell": {"a": 7.832, "c": 4.362}, "sites": [["La", "2a", 0, 0, 0], ["La", "4h", 0.1766, 0.6766, 0.5], ["Si", "4g", 0.3903, 0.8903, 0]], "relaxed_in": "PBEsol", "starting_structure": "a calculated one from the Materials Project", "before_relaxation": {"space_group": "P4/mbm", "cell": {"a": 7.956, "c": 4.459}, "sites": [["La", "2a", 0, 0, 0], ["La", "4h", 0.1759, 0.6759, 0.5], ["Si", "4g", 0.391, 0.891, 0]]}}, "values": {"volume_Å3_per_atom": 26.75, "density_g_per_cm3": 5.87, "formation_energy_eV_per_atom": -0.654, "band_gap_eV": 0.0, "magnetic_order": "none"}, "notes_on_the_results": {"notes": ["Relaxed La₃Si₂: space group P4/mbm, 10 atoms in the primitive cell, 26.75 Å³ per atom, 5.87 g/cm³", "Neighbours: La1 has 4 Si at 3.18 Å and 8 La at 3.62 Å. La2 has 6 Si (4 at 3.17 and 2 at 3.22 Å) and 5 La (4 at 3.62 and 1 at 3.91 Å). Si has 1 Si at 2.43 Å and 8 La (4 at 3.17, 2 at 3.18 and 2 at 3.22 Å).", "Formation energy: −0.654 eV per atom, from double hcp La (space group P6_3/mmc) and Si (space group Fd-3m).", "Magnetism: no moments. No lower state came from starting with parallel or opposed spins.", "Band gap (PBEsol): none, so it is a metal. The density of states at the Fermi level, averaged over about 0.1 eV, is 1.28 per eV per atom."]}, "run_times": {"this_calculation": ["VASP, PBEsol single point, 8 runs (10 atoms): from 22 s (108 k-points, light settings) to 88 s (80 k-points, spin-polarised, light settings) on 16 vCPUs, summing to 8.7 min.", "VASP, PBEsol single point, 3 runs (20 atoms, 54 k-points, spin-polarised, light settings): 2.3 to 3.5 min each on 32 vCPUs (AMD EPYC), summing to 8.6 min.", "The learned potential PET-OMat, finite-difference Hessian to precondition DFT's relaxation (10 atoms): 9 s on 4 vCPUs (AMD EPYC).", "VASP, PBEsol relaxation (10 atoms, 72 k-points, 4 steps): 2.2 min on 16 vCPUs (Intel Xeon).", "VASP, PBEsol single point with band energies (10 atoms, 160 k-points, bands at 54 k-points): 1.7 min on 16 vCPUs (Intel Xeon).", "Together these used 8.0 vCPU-hours."]}}